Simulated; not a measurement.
{"formula": "Sr2MnPt3As4", "space_group": "P-4m2", "property": "electric field gradients and quadrupole couplings", "method": {"name": "r²SCAN", "program": "dft", "known_error": "In our tests on 74 crystals, none a known magnet or with a U, 83 quadrupole couplings lay typically 10% from the measured ones, but small ones can be far off, and in four salts with nearly degenerate d orbitals Fe's Mössbauer splittings were mostly 1.6 to 3 times too large."}, "notes": ["The gradients are for atoms at rest. Vzz is the tensor's principal value of largest size. A coupling is the size of eQVzz/h, for the isotope's tabulated quadrupole moment Q (Stone, IAEA, INDC(NDS)-0833, 2021). A site's number counts its element's sites in the structure's order.", "Spin–orbit coupling is left out, which can move the gradients at and beside Pt. In our tests it moved some heavy elements' by next to nothing, and Bi's in Bi₂Se₃ by over half.", "The gradients are those of the magnetic state, whose order, uneven filling of the orbitals or slight distortion can give a site a gradient or an asymmetry that the structure's symmetry forbids. Where it makes a site's atoms differ, the largest is given. An NQR line leaves out the hyperfine field of that order, which would split it.", "The remaining notes are on the crystal's structure and ground state.", "r²SCAN can give a metal moments that are too large, or that the real one lacks, and can choose the wrong order."], "caution": "Some of these results are doubtful; see the notes after them.", "structure": {"cell": {"a": 4.427, "c": 10.276}, "sites": [["Sr", "2g", 0, 0.5, 0.2565], ["Mn", "1a", 0, 0, 0], ["Pt", "1b", 0.5, 0.5, 0], ["Pt", "2g", 0, 0.5, 0.6165], ["As", "1c", 0.5, 0.5, 0.5], ["As", "1d", 0, 0, 0.5], ["As", "2g", 0, 0.5, 0.8641]], "relaxed_in": "r²SCAN", "starting_structure": "a calculated one from the Alexandria database"}, "values": {"sites": {"Sr": {"Vzz_1e21_V_per_m2": -0.83, "asymmetry": 0.32, "isotope": "87Sr", "quadrupole_coupling_size_MHz": 6.14, "highest_NQR_line_MHz": 1.01}, "Mn": {"Vzz_1e21_V_per_m2": 0.92, "asymmetry": 0.0, "isotope": "55Mn", "quadrupole_coupling_size_MHz": 7.31, "highest_NQR_line_MHz": 2.19}, "Pt1": {"Vzz_1e21_V_per_m2": null}, "Pt2": {"Vzz_1e21_V_per_m2": null}, "As1": {"Vzz_1e21_V_per_m2": -9.25, "asymmetry": 0.0, "Vzz_axis": "along c", "isotope": "75As", "quadrupole_coupling_size_MHz": 69.5, "highest_NQR_line_MHz": 34.8}, "As2": {"Vzz_1e21_V_per_m2": -9.36, "asymmetry": 0.0, "Vzz_axis": "along c", "isotope": "75As", "quadrupole_coupling_size_MHz": 70.4, "highest_NQR_line_MHz": 35.2}, "As3": {"Vzz_1e21_V_per_m2": -8.81, "asymmetry": 0.31, "Vzz_axis": "at right angles to c", "isotope": "75As", "quadrupole_coupling_size_MHz": 66.2, "highest_NQR_line_MHz": 33.6}}}, "ground_state": {"method": "r²SCAN", "program": "dft", "energy_above_hull_meV_per_atom": 82, "magnetic_order": "ferromagnetic", "kind_of_order_is_decided_in_this_method": false}, "notes_on_the_results": {"notes": ["In 10²¹ V/m², Vzz comes out as −0.05 (asymmetry 0.00) at Pt1 and −7.19 (asymmetry 0.43) at Pt2. That isn't given as a value, since it's what is left of large parts that cancel, on which our codes have disagreed.", "By Löwdin's projections, As1's p orbital along the axis of Vzz holds 1.27 electrons, and the two across it 1.10 each on average; As2's p orbital along the axis of Vzz holds 1.27 electrons, and the two across it 1.10 each on average; As3's p orbital along the axis of Vzz holds 1.38 electrons, and the two across it 1.26 each on average. These counts move charge from anions to cations, so they compare only between sites with like neighbours, and to about 0.03 electron. In our tests an imbalance of under 0.2 electron followed the gradient poorly.", "At Sr and Mn, a coarser mesh of k-points may change the gradient by up to a quarter, or by 0.04 × 10²¹ V/m² where it is small.", "The remaining notes are on the crystal's structure and ground state.", "The magnetic order is undecided, since the lowest states are too close to rank with confidence."]}, "run_times": {"this_property": ["r²SCAN single point with electric field gradients, 2 runs (10 atoms, spin-polarised): 60 s (968 k-points) and 2.1 min (1,960 k-points) on 16 vCPUs (AMD EPYC).", "r²SCAN single point (10 atoms, 512 k-points, spin-polarised): 70 s on 16 vCPUs (AMD EPYC).", "Together these used 69 vCPU-minutes."]}}